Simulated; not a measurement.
{"title": "On MgF₂(110), SiCl₄ hands one Cl to one Mg atom, and leaves with one of the surface's halogen atoms", "sort": "barrier of a ligand exchange", "process": "A model of a step in thermal atomic layer etching. Materials and reagents are varied systematically, so this pair needn't be a known or workable etch.", "equation": "F* + SiCl₄ → Cl* + SiFCl₃", "notation": "A star marks what is bound to the surface. Each gas is the one written molecule, though some would condense or form dimers, as those of Al and Ga do strongly.", "surface": "MgF₂(110). The reacting atom is one of the top Mg atoms, chosen for its low coordination. It starts with 5 F as neighbours, of which no F is terminal. Only paths that hand the ligand to that atom were searched.", "series": [{"series": "On fluorides and fluorinated surfaces, SiCl₄ hands one Cl to a metal atom, and leaves with one of the surface's halogen atoms", "what_changes": "the surface", "here": "MgF₂(110)"}, {"series": "On the (110) face of a rutile difluoride, SiCl₄ hands one Cl to a metal atom, and leaves with one of the surface's halogen atoms", "what_changes": "the compound", "here": "MgF₂"}, {"series": "On MgF₂(110), a reagent hands one Cl to one Mg atom, and leaves with one of the surface's halogen atoms", "what_changes": "the reagent", "here": "SiCl₄"}, {"series": "On MgF₂(110), MCl₄ hands one Cl to one Mg atom, and leaves with one of the surface's halogen atoms", "what_changes": "the central atom M", "here": "Si"}, {"series": "On MgF₂(110), a compound of Si hands one Cl to one Mg atom, and leaves with one of the surface's halogen atoms", "what_changes": "the ligands that stay", "here": "SiCl₄"}, {"series": "On MgF₂(110), SiCl₄ hands one Cl after another to one Mg atom", "what_changes": "the number that the atom has already", "here": 0}, {"series": "On MgF₂(110), SiL₄ hands one L to one Mg atom, and leaves with one of the surface's halogen atoms", "what_changes": "the ligand L", "here": "Cl"}], "method": {"slab": "The slab was cut from the crystal, at r²SCAN+rVV10's lattice, as a stoichiometric and nonpolar one whose ending the learned potential PET-MAD chose. Both its sides were relaxed in r²SCAN+rVV10 before its lowest atoms were held. For this record DFT relaxed all but the 40 held atoms of the slab's 144 (Mg₄₈F₉₆), in a periodic cell of 13.02 by 13.78 Å at 62° (1.58 nm²) that is 27.5 Å high.", "dft": "Plane-wave PAW DFT, with a cutoff of 570 eV (around which the plane waves fade out), the Γ point alone, Gaussian smearing of 0.02 eV and a dipole correction. Each gas is one molecule in a box, at the same cutoff. Structures were converged on r²SCAN+rVV10's own forces, to 0.03 eV/Å unless a doubt says otherwise, by our optimiser, in which a learned potential only chooses the next point. Each energy is then a single point with a search for lower electronic states, magnetic ones included. The values in HSE06-D3(BJ), rev-vdW-DF2, RPBE and ωB97M-V are such single points on r²SCAN+rVV10's structures, and not those methods' own minima or saddles. RPBE has no dispersion term, so can put a state that dispersion binds, as it does a large adsorbed molecule, far too high.", "search": "Paths were searched with the potential PET-MAD (PET-MAD-S 1.6, learned from r²SCAN without spin), with D3(BJ) added. From 64 choices of reacting atoms it relaxed 194 poses with the bonds half made, tried to climb from 32 of them to saddles, and drove the bonds from 20 other starts, and found 34 paths, repeats included. The choices were of these sorts: Si goes to a bridging F that isn't bonded to that Mg atom; Si goes to a bridging F of the same Mg atom. 3 of the lowest paths were then tried in DFT. The record gives one that runs downhill from the gas if there is one, and otherwise the lowest, preferring those without side reactions. Each saddle has a negative curvature in DFT, and was followed down on both sides. A lower path, or another reaction altogether, may exist. Any barrier between the gas and the path's start wasn't searched for in DFT. Where a path's products lie above its saddle, it was ranked mostly by their energy in the potential. The potential also searched for deeper bound states, from about 30 starts in which the ligand had already passed.", "zero_point_terms": "They are harmonic, from the vibrations of 6 atoms at and around the reacting bonds, with all the others held. None is given for a value whose free molecule isn't wholly among those atoms.", "warnings": "The optimiser's points go through the program's interface for dynamics, which can warn of a trajectory's energy whenever the search jumps to an unrelated structure. A real change of electronic state at a given structure shows against its single point, and is then listed as a doubt."}, "known_errors": ["This sort missed our check against the temperatures at which chlorosilanes begin to exchange Cl for F on fluoride powders, which tests only an order. Over 14 cases, the path's highest point over the free reagent in r²SCAN+rVV10 put 16 of 22 like pairs (73%) in the measured order, where the mark was 75% and chance gives 50%. No other reagent or sort of surface was tested. Si(CH₃)₄, which doesn't react, lay above SiCl₄ on 5 of the 5 fluorides that have both values, where the mark was 5 of 6. No single step's measured barrier was found.", "A search with twice the effort and another seed led DFT to a highest saddle or a product over 0.1 eV lower in 8 of 28 repeated cases (by up to 1.19 eV), and to another sort of outcome in 3. On bare oxides alone, it found a lower one in 4 of 7. A finer k-mesh changed 14 cases' energies by 0.003 eV on average (0.4% of their mean size), and by at most 0.01.", "Molecules and crystals passed our check of the changes between like cases, against measured or tabulated enthalpies, which include the vibrations that these energies lack. r²SCAN+rVV10's mean errors, with their shares of the enthalpies' mean size, were 0.17 eV (5%) for 19 sublimations of halides, 0.10 eV (9%) for 13 gaseous dimers and adducts, 0.31 eV (33%) for 9 gas reactions that each exchange two to four F for Cl (half of it from InF₃ alone) and 0.33 eV (35%) for 4 reactions that form gaseous acetylacetonates. In the first two groups its values mostly lie above the enthalpies. On r²SCAN+rVV10's structures the four shares were 4, 8, 50 and 52% in HSE06-D3(BJ); 11, 10, 39 and 46% in rev-vdW-DF2; 43, 42, 41 and 53% in RPBE; 4, 5, 35 and 24% in ωB97M-V.", "Energies are electronic ones, extrapolated to no smearing, with no zero-point, thermal or entropy terms and no spin–orbit coupling. They hold for this slab and coverage, and the slab's size wasn't varied for this case."], "reacting_bonds": {"site_and_mechanism": "Si goes to a bridging F that isn't bonded to that Mg atom", "bonds_to_form": ["Cl149–Mg47", "Si145–F133"], "bonds_to_break": ["Si145–Cl149"], "bonds_free_to_break_or_stay": ["F133–Mg34", "F133–Mg36"]}, "outcome": "Two saddles were found on the path. Off this path, a larger rise is the leaving molecule's desorption (with any later settling of the surface), after the exchange, from the most strongly bound state that a separate search found.", "values": [{"quantity": "barrier", "definition": "The energy of saddle 1 less that of the adsorbed complex. It's the path's largest rise from a minimum to a later saddle. The path itself starts 0.14 eV above the latter, and no barrier between those two was calculated.", "eV": {"r²SCAN+rVV10": 0.7, "HSE06-D3(BJ)": 0.71, "rev-vdW-DF2": 0.68, "RPBE": 0.82, "ωB97M-V": 0.68}, "agreement": "The slab's 4 methods with dispersion span 0.03 eV, or 4% of r²SCAN+rVV10's value.", "zero_point_term_to_add_eV": {"r²SCAN+rVV10": -0.02}}, {"quantity": "saddle's energy from the gas", "definition": "The energy of saddle 1 less that of the reactants apart. It's negative where the saddle lies below the gas's level.", "eV": {"r²SCAN+rVV10": -0.03, "HSE06-D3(BJ)": -0.1, "rev-vdW-DF2": 0.11, "RPBE": 1.05, "ωB97M-V": -0.04}, "agreement": "The slab's 4 methods with dispersion disagree on the sign, and span 0.21 eV."}, {"quantity": "reverse barrier", "definition": "The energy of saddle 1 less that of the path's end. It's the largest such rise on the way back from the path's end.", "eV": {"r²SCAN+rVV10": 0.39, "HSE06-D3(BJ)": 0.37, "rev-vdW-DF2": 0.25, "RPBE": 0.17, "ωB97M-V": 0.38}, "agreement": "The slab's 4 methods with dispersion span 0.14 eV, or 36% of r²SCAN+rVV10's value.", "zero_point_term_to_add_eV": {"r²SCAN+rVV10": -0.02}}, {"quantity": "largest rise", "definition": "Each method's own largest rise from one state to a later one, between the reactants and the products, among the path's states that it calculated. In r²SCAN+rVV10 it's from the adsorbed complex to saddle 1.", "eV": {"r²SCAN+rVV10": 0.7, "HSE06-D3(BJ)": 0.71, "rev-vdW-DF2": 0.68, "RPBE": 1.05, "ωB97M-V": 0.68}, "agreement": "The slab's 4 methods with dispersion span 0.03 eV, or 4% of r²SCAN+rVV10's value.", "zero_point_term_to_add_eV": {"r²SCAN+rVV10": -0.02}}, {"quantity": "adsorption energy", "definition": "The energy of the adsorbed complex less that of the reactants apart. It's negative where the gas binds, before it reacts. Only places near the reacting sites were searched.", "eV": {"r²SCAN+rVV10": -0.73, "HSE06-D3(BJ)": -0.81, "rev-vdW-DF2": -0.57, "RPBE": 0.23, "ωB97M-V": -0.71}, "agreement": "The slab's 4 methods with dispersion agree on the sign, and span 0.24 eV, or 33% of r²SCAN+rVV10's value. RPBE, without dispersion, has the opposite sign to r²SCAN+rVV10."}, {"quantity": "reaction energy", "definition": "The energy of the products apart less that of the reactants apart. It's negative where the step releases energy. The surface after was relaxed from this path's end, and may not be in its lowest form.", "eV": {"r²SCAN+rVV10": -0.19, "HSE06-D3(BJ)": -0.21, "rev-vdW-DF2": -0.06, "RPBE": 0.07, "ωB97M-V": -0.2}, "agreement": "The slab's 4 methods with dispersion agree on the sign, and span 0.15 eV, or 79% of r²SCAN+rVV10's value. RPBE, without dispersion, has the opposite sign to r²SCAN+rVV10."}, {"quantity": "reaction energy before anything leaves", "definition": "The energy of the path's end less that of the reactants apart.", "eV": {"r²SCAN+rVV10": -0.42, "HSE06-D3(BJ)": -0.47, "rev-vdW-DF2": -0.14, "RPBE": 0.88, "ωB97M-V": -0.42}, "agreement": "The slab's 4 methods with dispersion agree on the sign, and span 0.33 eV, or 79% of r²SCAN+rVV10's value. RPBE, without dispersion, has the opposite sign to r²SCAN+rVV10."}, {"quantity": "desorption energy of what leaves", "definition": "The energy of the products apart less that of the path's end. It includes the surface's relaxation afterwards, and no barrier to it was searched for.", "eV": {"r²SCAN+rVV10": 0.22, "HSE06-D3(BJ)": 0.26, "rev-vdW-DF2": 0.07, "RPBE": -0.81, "ωB97M-V": 0.22}, "agreement": "The slab's 4 methods with dispersion agree on the sign, and span 0.19 eV, or 86% of r²SCAN+rVV10's value. RPBE, without dispersion, has the opposite sign to r²SCAN+rVV10."}, {"quantity": "energy of the deepest bound state that a separate search found", "definition": "From the reactants apart. The potential proposed it, and DFT relaxed it. The way into it wasn't calculated. In it the exchange is done, and the molecule that is to leave is still adsorbed. It has the bonds Mg34–Cl149 2.40, Mg36–Cl149 2.40, Mg44–Cl147 2.77, Mg46–F133 2.09, F133–Si145 1.61, Si145–Cl146 1.99, Si145–Cl147 2.04 and Si145–Cl148 1.99 Å.", "eV": {"r²SCAN+rVV10": -1.13, "HSE06-D3(BJ)": -1.18, "rev-vdW-DF2": -0.82, "RPBE": 0.06, "ωB97M-V": -1.11}, "agreement": "The slab's 4 methods with dispersion agree on the sign, and span 0.36 eV, or 32% of r²SCAN+rVV10's value. RPBE, without dispersion, has the opposite sign to r²SCAN+rVV10."}, {"quantity": "rise from that state", "definition": "The energy of the leaving gas and the surface after the step, less that state's. It is the leaving molecule's desorption (with any later settling of the surface), after the exchange, from the most strongly bound state that a separate search found. It matters only if the molecule reaches that state. The other values count from the path's own states.", "eV": {"r²SCAN+rVV10": 0.94, "HSE06-D3(BJ)": 0.98, "rev-vdW-DF2": 0.76, "RPBE": 0.01, "ωB97M-V": 0.91}, "agreement": "The slab's 4 methods with dispersion span 0.22 eV, or 23% of r²SCAN+rVV10's value."}], "notes": ["Once the gas had left, the ligand moved to another atom, from Mg47 to Mg34 and Mg36.", "No rate is given, since the barrier or the vibrations that were calculated don't support one."], "states": {"about": "All of these are r²SCAN+rVV10's, unless a key names another method. An atom's number is its place in the cell, and a bonded neighbour is any atom within about 1.3 times the sum of the covalent radii, which at a saddle can be a mere contact. Energies count from the surface before the step, with any arriving gas far away. An imaginary wavenumber is from DFT's curvature along a direction that the optimiser's model gave, so its size is a lower limit. A slab's gap and edges are those of the whole thin slab at its k-points, surface states and underside included, so they aren't the material's own. Where a molecule has no bound empty level, its LUMO is a state of its box. The dipole is the whole cell's, and is positive where its positive end is on top.", "in_order": [{"state": "the surface before the step", "is": "a minimum", "lengths_Å": {"F133–Mg34": 1.9, "F133–Mg36": 1.9}, "bonded_neighbours_Å": {"Mg34": "F132 1.90, F133 1.90, F118 2.03, F117 2.03, F116 2.08, F119 2.08", "Mg36": "F134 1.90, F133 1.90, F120 2.03, F121 2.03, F119 2.08, F122 2.08", "Mg47": "F111 1.91, F96 1.96, F128 1.96, F121 1.96, F118 1.96", "F133": "Mg34 1.90, Mg36 1.90"}, "bader_charges_e": {"Mg34": 1.79, "Mg36": 1.79, "Mg47": 1.8, "F133": -0.89}, "gap_eV": {"r²SCAN+rVV10": 6.8, "HSE06-D3(BJ)": 8.13}, "band_edges_from_the_vacuum_eV": {"r²SCAN+rVV10": {"highest_filled": -9.2, "lowest_empty": -2.39}, "HSE06-D3(BJ)": {"highest_filled": -10.34, "lowest_empty": -2.21}}, "dipole_e_Å": 0.0}, {"state": "the arriving gas", "is": "a molecule of SiCl₄", "lengths_Å": {"Si145–Cl149": 2.02}, "bonded_neighbours_Å": {"Si145": "Cl149 2.02, Cl146 2.02, Cl147 2.02, Cl148 2.02", "Cl149": "Si145 2.02"}, "bader_charges_e": {"Si145": 3.03, "Cl149": -0.76}, "homo_lumo_gap_eV": {"r²SCAN+rVV10": 7.08, "HSE06-D3(BJ)": 7.89}}, {"state": "the adsorbed complex", "is": "a minimum off the path, the lowest that was found with the gas whole, which may lie at another site", "energy_eV": -0.73, "lengths_Å": {"Si145–Cl149": 1.99, "Cl147–Mg46": 2.74, "Cl148–Mg47": 2.75}, "bonded_neighbours_Å": {"Mg46": "F107 1.94, F128 1.96, F118 1.97, F103 1.97, F126 1.97, Cl147 2.74", "Mg47": "F111 1.94, F128 1.96, F118 1.97, F96 1.97, F121 1.98, Cl148 2.75", "Si145": "Cl149 1.99, Cl146 2.01, Cl148 2.05, Cl147 2.05", "Cl147": "Si145 2.05, Mg46 2.74", "Cl148": "Si145 2.05, Mg47 2.75", "Cl149": "Si145 1.99"}, "bader_charges_e": {"Mg46": 1.79, "Mg47": 1.79, "Si145": 3.03, "Cl147": -0.76, "Cl148": -0.76, "Cl149": -0.73, "sum over the atoms from the gas": 0.04}, "gap_eV": {"r²SCAN+rVV10": 6.55, "HSE06-D3(BJ)": 7.5}, "dipole_e_Å": 0.46, "other_bonds_since_the_reactants": "Mg46–Cl147 and Mg47–Cl148 formed"}, {"state": "the path's start", "is": "a minimum", "energy_eV": -0.59, "lengths_Å": {"Cl149–Mg47": 2.74, "Si145–F133": 3.57, "Si145–Cl149": 2.07, "F133–Mg34": 1.9, "F133–Mg36": 1.9}}, {"state": "saddle 1", "is": "a saddle", "energy_eV": -0.03, "lengths_Å": {"Cl149–Mg47": 2.67, "Si145–F133": 2.09, "Si145–Cl149": 2.16, "F133–Mg34": 2.03, "F133–Mg36": 2.04}, "angles_deg": {"Si145–Cl149–Mg47": 122, "Cl149–Si145–F133": 80, "Mg34–F133–Si145": 138, "Mg36–F133–Si145": 122}, "imaginary_wavenumber_per_cm": 80, "bonded_neighbours_Å": {"Mg34": "F132 1.88, F118 1.99, F117 2.02, F133 2.03, F119 2.03, F116 2.03", "Mg36": "F134 1.89, F121 1.98, F120 2.01, F119 2.02, F122 2.02, F133 2.04", "Mg47": "F111 1.97, F96 1.97, F118 1.98, F128 1.98, F121 1.99, Cl149 2.67", "F133": "Mg34 2.03, Mg36 2.04, Si145 2.09", "Si145": "Cl148 2.02, Cl147 2.07, Cl146 2.07, Cl149 2.16, F133 2.09", "Cl149": "Si145 2.16, Mg47 2.67"}, "bader_charges_e": {"Mg34": 1.79, "Mg36": 1.79, "Mg47": 1.79, "F133": -0.89, "Si145": 3.01, "Cl149": -0.77}, "gap_eV": {"r²SCAN+rVV10": 5.07, "HSE06-D3(BJ)": 5.96}, "dipole_e_Å": -0.28}, {"state": "intermediate 1", "is": "a minimum", "energy_eV": -0.36, "lengths_Å": {"Cl149–Mg47": 2.67, "Si145–F133": 1.69, "Si145–Cl149": 2.32, "F133–Mg34": 2.15, "F133–Mg36": 2.15}, "other_bonds_since_the_reactants": "Mg42–Cl147 formed"}, {"state": "saddle 2", "is": "a saddle", "energy_eV": -0.32, "lengths_Å": {"Cl149–Mg47": 2.43, "Si145–F133": 1.66, "Si145–Cl149": 2.75, "F133–Mg34": 2.19, "F133–Mg36": 2.2}, "angles_deg": {"Si145–Cl149–Mg47": 116, "Cl149–Si145–F133": 75, "Mg34–F133–Si145": 131, "Mg36–F133–Si145": 132}, "imaginary_wavenumber_per_cm": 96, "bonded_neighbours_Å": {"Mg34": "F132 1.88, F116 1.95, F118 1.95, F117 1.99, F119 1.99, F133 2.19", "Mg36": "F134 1.88, F122 1.95, F121 1.95, F120 1.99, F119 1.99, F133 2.20", "Mg47": "F96 1.99, F128 1.99, F118 2.03, F121 2.03, F111 2.06, Cl149 2.43", "F133": "Si145 1.66, Mg34 2.19, Mg36 2.20", "Si145": "F133 1.66, Cl146 2.00, Cl148 2.00, Cl147 2.14", "Cl149": "Mg47 2.43"}, "bader_charges_e": {"Mg34": 1.79, "Mg36": 1.79, "Mg47": 1.78, "F133": -0.92, "Si145": 3.07, "Cl149": -0.77}, "gap_eV": {"r²SCAN+rVV10": 5.05, "HSE06-D3(BJ)": 5.88}, "dipole_e_Å": -0.08, "other_bonds_since_the_reactants": "Mg42–Cl147 formed"}, {"state": "the path's end", "is": "a minimum", "energy_eV": -0.42, "lengths_Å": {"Cl149–Mg47": 2.33, "Si145–F133": 1.63, "Si145–Cl149": 3.53, "F133–Mg34": 2.3, "F133–Mg36": 2.3}, "bonded_neighbours_Å": {"Mg34": "F132 1.88, F118 1.94, F116 1.95, F119 1.98, F117 2.00, F133 2.30", "Mg36": "F134 1.88, F121 1.94, F122 1.95, F119 1.98, F120 2.00, F133 2.30", "Mg47": "F128 2.00, F96 2.00, F121 2.05, F118 2.05, F111 2.07, Cl149 2.33", "F133": "Si145 1.63, Mg36 2.30, Mg34 2.30", "Si145": "F133 1.63, Cl148 1.98, Cl146 1.98, Cl147 2.07", "Cl149": "Mg47 2.33"}, "bader_charges_e": {"Mg34": 1.79, "Mg36": 1.79, "Mg47": 1.78, "F133": -0.91, "Si145": 3.12, "Cl149": -0.84}, "gap_eV": {"r²SCAN+rVV10": 4.44, "HSE06-D3(BJ)": 5.24}, "dipole_e_Å": 0.09, "other_bonds_since_the_reactants": "Mg42–Cl147 formed"}, {"state": "the surface after the step", "is": "a minimum", "lengths_Å": {"Cl149–Mg47": 3.77}, "bonded_neighbours_Å": {"Mg34": "F132 1.89, F118 2.02, F117 2.02, F116 2.05, F119 2.06, Cl149 2.39", "Mg36": "F134 1.89, F121 2.02, F120 2.02, F122 2.05, F119 2.06, Cl149 2.39", "Mg47": "F111 1.92, F128 1.96, F96 1.96, F121 1.97, F118 1.97", "Cl149": "Mg36 2.39, Mg34 2.39"}, "bader_charges_e": {"Mg34": 1.78, "Mg36": 1.78, "Mg47": 1.8, "Cl149": -0.84}, "gap_eV": {"r²SCAN+rVV10": 5.3, "HSE06-D3(BJ)": 6.13}, "band_edges_from_the_vacuum_eV": {"r²SCAN+rVV10": {"highest_filled": -7.88, "lowest_empty": -2.58}, "HSE06-D3(BJ)": {"highest_filled": -8.52, "lowest_empty": -2.39}}, "dipole_e_Å": -0.18, "other_bonds_since_the_reactants": "Mg34–Cl149 and Mg36–Cl149 formed"}, {"state": "the leaving gas", "is": "a molecule of SiCl₃F", "lengths_Å": {"Si145–F133": 1.57}, "bonded_neighbours_Å": {"F133": "Si145 1.57", "Si145": "F133 1.57, Cl146 2.01, Cl148 2.01, Cl147 2.01"}, "bader_charges_e": {"F133": -0.86, "Si145": 3.14}, "homo_lumo_gap_eV": {"r²SCAN+rVV10": 7.46, "HSE06-D3(BJ)": 8.19}}]}, "structures": {"about": "Positions in Å of the reacting groups and the atoms that hold them, with the vacuum along +z. The minima and saddles are r²SCAN+rVV10's. The slab is periodic in its plane, so two bonded atoms may be printed a cell apart.", "the path's start": "Mg34 6.50 1.51 13.92; Mg36 6.50 4.56 13.92; Mg42 9.76 3.04 13.71; Mg47 3.24 3.04 13.80; F96 2.00 4.57 13.82; F111 3.27 3.04 11.84; F116 6.49 0.00 12.51; F117 8.53 1.52 13.89; F118 4.48 1.50 13.92; F119 6.50 3.04 12.52; F120 8.53 4.55 13.89; F121 4.48 4.57 13.92; F122 6.50 6.08 12.52; F128 2.00 1.50 13.83; F132 6.55 -0.01 15.06; F133 6.50 3.04 15.06; F134 6.54 6.08 15.07; Si145 4.26 3.02 17.85; Cl146 3.39 3.00 19.67; Cl147 5.38 4.67 17.63; Cl148 5.31 1.33 17.55; Cl149 2.71 3.08 16.49", "saddle 1": "Mg34 6.52 1.47 13.88; Mg36 6.52 4.59 13.80; Mg42 9.80 3.04 13.74; Mg47 3.32 3.05 13.81; F96 2.07 4.57 13.91; F111 3.23 3.01 11.84; F116 6.55 -0.02 12.49; F117 8.54 1.55 13.97; F118 4.53 1.49 13.84; F119 6.59 3.00 12.55; F120 8.53 4.54 13.89; F121 4.56 4.59 13.56; F122 6.61 6.12 12.48; F128 2.06 1.52 13.94; F132 6.56 -0.03 15.02; F133 6.31 3.05 15.12; F134 6.40 6.03 15.01; Si145 5.89 3.38 17.14; Cl146 5.37 4.25 18.94; Cl147 7.80 4.17 17.05; Cl148 5.94 1.39 17.50; Cl149 3.94 3.77 16.30", "saddle 2": "Mg34 6.51 1.40 13.66; Mg36 6.51 4.67 13.67; Mg42 9.76 3.04 13.81; Mg47 3.30 3.04 13.94; F96 2.04 4.57 13.90; F111 3.24 3.04 11.89; F116 6.55 -0.11 12.43; F117 8.49 1.51 13.80; F118 4.56 1.47 13.69; F119 6.55 3.04 12.54; F120 8.49 4.56 13.81; F121 4.56 4.60 13.69; F122 6.55 6.18 12.43; F128 2.04 1.50 13.90; F132 6.54 0.05 14.97; F133 6.50 3.03 15.13; F134 6.53 6.03 14.98; Si145 6.64 3.02 16.79; Cl146 6.32 4.73 17.77; Cl147 8.78 3.01 16.63; Cl148 6.30 1.31 17.75; Cl149 3.94 3.05 16.28", "the path's end": "Mg34 6.51 1.39 13.70; Mg36 6.51 4.68 13.70; Mg42 9.80 3.04 13.77; Mg47 3.28 3.04 13.96; F96 2.02 4.58 13.85; F111 3.25 3.04 11.89; F116 6.57 -0.11 12.45; F117 8.50 1.52 13.85; F118 4.57 1.47 13.69; F119 6.57 3.04 12.59; F120 8.50 4.56 13.85; F121 4.57 4.60 13.69; F122 6.57 6.18 12.45; F128 2.02 1.49 13.85; F132 6.55 0.03 15.00; F133 6.72 3.04 15.30; F134 6.55 6.04 15.00; Si145 7.24 3.04 16.84; Cl146 6.71 4.71 17.77; Cl147 9.29 3.04 16.56; Cl148 6.71 1.37 17.77; Cl149 3.76 3.03 16.23", "the deeper bound state": "Mg34 6.50 1.45 13.92; Mg36 6.51 4.62 13.93; Mg44 3.26 -3.04 13.74; Mg46 3.26 0.00 13.75; Mg47 3.27 3.04 13.71; F96 2.04 4.56 13.92; F111 3.25 3.05 11.80; F116 6.55 -0.02 12.50; F117 8.53 1.50 13.89; F118 4.50 1.53 13.81; F119 6.53 3.04 12.61; F120 8.53 4.56 13.88; F121 4.50 4.58 13.86; F122 6.51 6.09 12.51; F128 2.03 1.55 13.87; F132 6.46 -0.08 15.05; F133 3.30 -0.09 15.84; F134 6.51 6.14 15.06; Si145 3.34 -1.02 17.15; Cl146 5.06 -0.66 18.09; Cl147 3.26 -2.95 16.51; Cl148 1.73 -0.58 18.23; Cl149 6.49 3.03 15.73"}, "run_times": ["search for a molecule's low forms with the learned potential OrbMol-v2, 2 runs (5 atoms): 13 to 18 s each on 8 vCPUs (AMD EPYC).", "search for the step's paths with the learned potential PET-MAD and D3(BJ) (149 atoms): 6,049 s on 16 vCPUs (AMD EPYC).", "r²SCAN+rVV10 relaxation, with the learned potential PET-MAD choosing the steps, 12 runs (144 to 149 atoms): 34 to 189 s each on 16 vCPUs (AMD EPYC, Intel Xeon).", "r²SCAN+rVV10 single point, with a search for lower electronic states, 17 runs (144 to 149 atoms): 64 to 235 s each on 16 vCPUs (AMD EPYC, AMD EPYC 9755, Intel Xeon, Intel Xeon 6975P-C).", "r²SCAN+rVV10 relaxation of a molecule in the DFT code, with the learned potential PET-MAD choosing the steps, 3 runs (5 atoms): 16 to 24 s each on 8 vCPUs (AMD EPYC).", "r²SCAN+rVV10 single point of a molecule in the DFT code, with a search for lower electronic states, 5 runs (5 atoms): 22 to 35 s each on 8 vCPUs (AMD EPYC).", "r²SCAN+rVV10 search for saddles and their ends in the DFT code, with the learned potential PET-MAD choosing the steps (149 atoms): 1,497 s on 16 vCPUs (AMD EPYC).", "rev-vdW-DF2 single point of a molecule in the DFT code, with a search for lower electronic states, 4 runs (5 atoms): 15 to 26 s each on 8 vCPUs (AMD EPYC).", "RPBE single point of a molecule in the DFT code, with a search for lower electronic states, 4 runs (5 atoms): 8 to 12 s each on 8 vCPUs (AMD EPYC).", "HSE06-D3(BJ) single point of a molecule in the DFT code, with a search for lower electronic states, 4 runs (5 atoms): 16 to 29 s each on 8 vCPUs (AMD EPYC).", "ωB97M-V single point of a molecule in the DFT code, with a search for lower electronic states, 4 runs (5 atoms): 55 to 99 s each on 8 vCPUs (AMD EPYC).", "rev-vdW-DF2 single point, with a search for lower electronic states, 4 runs (144 to 149 atoms): 40 to 194 s each on 16 vCPUs (AMD EPYC, Intel Xeon).", "RPBE single point, with a search for lower electronic states, 4 runs (144 to 149 atoms): 31 to 46 s each on 16 vCPUs (AMD EPYC, Intel Xeon).", "HSE06-D3(BJ) single point, with a search for lower electronic states, 2 runs (144 atoms): 271 to 545 s each on 16 vCPUs (AMD EPYC, Intel Xeon).", "ωB97M-V single point, with a search for lower electronic states, 2 runs (144 atoms): 1,179 to 1,637 s each on 16 vCPUs (AMD EPYC, Intel Xeon).", "rev-vdW-DF2 single points on 5 structures in the DFT code, with a search for lower electronic states (149 atoms): 291 s on 16 vCPUs (AMD EPYC).", "RPBE single points on 5 structures in the DFT code, with a search for lower electronic states (149 atoms): 370 s on 16 vCPUs (AMD EPYC 9755).", "HSE06-D3(BJ) single points on 5 structures in the DFT code, with a search for lower electronic states (149 atoms): 3,424 s on 16 vCPUs (AMD EPYC 9755).", "ωB97M-V single points on 5 structures in the DFT code, with a search for lower electronic states (149 atoms): 7,069 s on 16 vCPUs (AMD EPYC).", "r²SCAN+rVV10 force constants by finite differences in the DFT code, 6 runs (144 to 149 atoms): 381 to 937 s each on 16 vCPUs (AMD EPYC, AMD EPYC 9755, Intel Xeon).", "r²SCAN+rVV10 force constants by finite differences in the DFT code, 2 runs (5 atoms): 46 to 55 s each on 8 vCPUs (AMD EPYC).", "search for bound states with the learned potential PET-MAD and D3(BJ) (149 atoms): 512 s on 16 vCPUs (AMD EPYC).", "HSE06-D3(BJ) single point, with a search for lower electronic states, 2 runs (144 to 149 atoms): 17 s each on one H100.", "ωB97M-V single point, with a search for lower electronic states (149 atoms): 43 s on one H100.", "ωB97M-V single point, with a search for lower electronic states (144 atoms): 32 s on one H200.", "search for low forms with the learned potential PET-MAD and D3(BJ) (144 atoms): 1,220 s on 16 vCPUs (AMD EPYC).", "r²SCAN+rVV10 relaxation of a molecule in the DFT code, with the learned potential OrbMol-v2 choosing the steps, 2 runs (5 atoms): 16 to 17 s each on 16 vCPUs (AMD EPYC)."]}